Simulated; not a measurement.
{"material": "amorphous Al₅₇Si₂₆B₁₇ oxide", "family": "silicate glasses and oxynitrides", "design": {"base": "Al", "second": "B", "second_percent": 17, "third": "Si", "third_percent": 26, "fourth": null, "fourth_percent": 0, "nitrogen": 0}, "nominal_atomic_percent": {"Al": 21.67, "B": 6.46, "O": 61.98, "Si": 9.89}, "method": "The learned potential PET-MAD-S 1.6 cooled 6 melts of about 100 atoms (starting temperature 3900 to 4400 K) at 110 to 120 K/ps, with its pressure corrected to DFT's, to 45% of their starting temperature, and then to 300 K in a few ps. r²SCAN+rVV10 then relaxed each glass's atoms and volume at 0 K. Springs kept the hot anions from pairing. So fast a quench leaves more disorder than a real glass has, and the composition may really crystallise or unmix. VASP then calculated the cells in r²SCAN+rVV10 at one k-point, without spin. A cell counts as relaxed if no force is over 0.15 eV/Å. A learned potential proposes how the ions follow a strain or a field, and directions in which it slides are pinned. That can leave one cell's modulus a fifth too high. The moduli are Voigt's averages, an upper bound. Neighbours are counted within 1.32 times the cation's usual distance to its three nearest anions, and their means are over the cations. The mean bond length averages each kind of bond's median. The formation energy is from the elements' crystals and molecules, whose runs had their own cutoff and k-meshes, with no correction. The electrons' responses are plain r²SCAN's. The spectrum is of independent electrons on a finer mesh, with the empty bands raised by HSE06's shift. Tauc's line is fitted where α is 30,000 to 200,000 per cm, and no gap is given where it ends well below the cells' lowest transitions. The index is at 633 nm, from ε∞ in a finite field, with that spectrum's dispersion.", "check_against_measurements": {"summary": "Against measurements on dense films and bulk glasses of oxides and oxynitrides, this method's mean error, and its root-mean-square error in a change, were: density 1% low and 5% (45 cases); Young's modulus 18% low and 21% (29 cases); index 1% high and 3% (34 cases); dielectric constant κ 3% low and 37% (76 cases); Tauc gap 13% low and 23% (31 cases, and 1 with no value). Over amorphous materials of all sorts, they were 1% high and 2% for 50 bond lengths, and 1% high and 13% for 53 coordination numbers. No formation energy or thermal conductivity was compared.", "properties": {"density": {"bar": "met", "least_change_taken_as_resolved": "12%"}, "Young's modulus": {"bar": "missed, with an error in a change of 21% (23% among films), against a bar of 11% and 64% for predicting no change", "least_change_taken_as_resolved": "26%"}, "refractive index": {"bar": "missed, with an error in a change of 4.1% among films, against a bar of 3.5% and 19% for predicting no change", "least_change_taken_as_resolved": "7%"}, "dielectric constant κ": {"bar": "missed, with an error in a change of 37% (45% among films), against a bar of 15% and 90% for predicting no change", "least_change_taken_as_resolved": "57%"}, "Tauc gap": {"bar": "missed, with an error in a change of 23%, against a bar of 9% and 39% for predicting no change", "least_change_taken_as_resolved": "26%"}, "mean bond length": {"bar": "missed, with an error in a change of 2.7% among films, against a bar of 2% and 22% for predicting no change", "least_change_taken_as_resolved": "4%"}, "mean coordination number": {"bar": "missed, with an error in a change of 13% (15% among films), against a bar of 10% and 69% for predicting no change", "least_change_taken_as_resolved": "17%"}}}, "density_g_per_cm3": {"mean": 2.666, "standard_error": 0.042, "cells": 6}, "youngs_modulus_gpa": {"mean": 99.385, "standard_error": 5.051, "cells": 6}, "refractive_index": {"mean": 1.578, "standard_error": 0.01, "cells": 4}, "static_dielectric_constant": {"mean": 5.89, "standard_error": 0.16, "cells": 4}, "tauc_gap_ev": {"mean": 6.31, "standard_error": 0.052, "cells": 4}, "mean_coordination": {"mean": 4.132, "standard_error": 0.036, "cells": 6}, "mean_bond_length_angstrom": {"mean": 1.708, "standard_error": 0.005, "cells": 6}, "formation_energy_ev_per_atom": {"mean": -2.999, "standard_error": 0.01, "cells": 6}, "reuss_lower_bound_on_youngs_modulus_gpa": 91.378, "neighbours": {"Al": {"O": {"number": 4.504, "median_distance_angstrom": 1.812}}, "B": {"O": {"number": 3.103, "median_distance_angstrom": 1.381}}, "O": {"Al": {"number": 1.57, "median_distance_angstrom": 1.812}, "B": {"number": 0.327, "median_distance_angstrom": 1.381}, "Si": {"number": 0.638, "median_distance_angstrom": 1.621}}, "Si": {"O": {"number": 4.0, "median_distance_angstrom": 1.621}}}, "spectrum": {"note": "Near and below the gap it includes the defect states that so fast a quench leaves.", "photon_energy_ev": [5.3, 5.8, 6.3, 6.8, 7.3, 7.8, 8.3, 8.8, 9.3], "epsilon_2": [0.0, 0.001, 0.019, 0.061, 0.159, 0.305, 0.461, 0.696, 1.005]}, "notes_on_the_results": {"remarks": ["HSE06's highest filled and lowest empty levels at Γ, which may be a defect's, lie 6.03, 5.95, 5.54, 5.46 eV apart in the cells. It puts the six levels on each side of the gap 1.16 eV further apart, on average, than r²SCAN does.", "Tauc's line is fitted to the cells' mean r²SCAN spectrum of independent electrons, raised by that much, where α is 30,000 to 200,000 cm⁻¹. α first reaches 10,000 cm⁻¹ at 6.75 eV and 100,000 cm⁻¹ at 8.25 eV.", "The cells' own indices are 1.606, 1.564, 1.574, 1.569, and those cells' mean density is 2.665 g/cm³."]}, "run_times": ["melt and quench on the learned potential PET-MAD-S 1.6 (with VASP's single points, to correct its pressure), 4 runs (97 to 100 atoms): 5,065 to 5,860 s each on 4 vCPUs (AMD EPYC).", "r²SCAN+rVV10 relaxation in VASP, 6 runs (97 to 100 atoms): 258 to 508 s each on 16 vCPUs (AMD EPYC, Intel Xeon).", "r²SCAN response to a field in VASP, 4 runs (97 to 100 atoms): 470 to 639 s each on 16 vCPUs (AMD EPYC, Intel Xeon).", "r²SCAN+rVV10 force constants in VASP, 4 runs (97 to 100 atoms): 321 to 713 s each on 16 vCPUs (AMD EPYC, Intel Xeon).", "r²SCAN+rVV10 elastic constants in VASP, 6 runs (97 to 100 atoms): 513 to 1,744 s each on 16 vCPUs (AMD EPYC, Intel Xeon).", "HSE06 levels in VASP, 4 runs (97 to 100 atoms): 80 to 131 s each on 16 vCPUs (Intel Xeon).", "r²SCAN optical spectrum in VASP, 4 runs (97 to 100 atoms): 368 to 590 s each on 16 vCPUs (AMD EPYC).", "melt and quench on the learned potential PET-MAD-S 1.6, 2 runs (100 atoms): 4,096 to 7,008 s each on 4 vCPUs (AMD EPYC)."]}